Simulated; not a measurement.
{"formula": "ScZr2In", "space_group": "P4/mmm", "property": "electric field gradients and quadrupole couplings", "method": {"name": "r²SCAN", "program": "dft", "known_error": "In our tests on 74 crystals, none a known magnet or with a U, 83 quadrupole couplings lay typically 10% from the measured ones, but small ones can be far off, and in four salts with nearly degenerate d orbitals Fe's Mössbauer splittings were mostly 1.6 to 3 times too large."}, "notes": ["The gradients are for atoms at rest. Vzz is the tensor's principal value of largest size. A coupling is the size of eQVzz/h, for the isotope's tabulated quadrupole moment Q (Stone, IAEA, INDC(NDS)-0833, 2021).", "Spin–orbit coupling is left out, which can move the gradients at and beside In. In our tests it moved some heavy elements' by next to nothing, and Bi's in Bi₂Se₃ by over half.", "The gradients are those of the magnetic state, whose order, uneven filling of the orbitals or slight distortion can give a site a gradient or an asymmetry that the structure's symmetry forbids. Where it makes a site's atoms differ, the largest is given. An NQR line leaves out the hyperfine field of that order, which would split it."], "caution": "Some of these results are doubtful; see the notes after them.", "values": {"sites": {"Sc": {"Vzz_1e21_V_per_m2": -1.22, "asymmetry": 0.0, "isotope": "45Sc", "quadrupole_coupling_size_MHz": 6.51, "highest_NQR_line_MHz": 1.4}, "Zr": {"Vzz_1e21_V_per_m2": -0.94, "asymmetry": 0.81, "isotope": "91Zr", "quadrupole_coupling_size_MHz": 4.0, "highest_NQR_line_MHz": 1.09}, "In": {"Vzz_1e21_V_per_m2": -1.97, "asymmetry": 0.0, "Vzz_axis": "along c", "isotope": "115In", "quadrupole_coupling_size_MHz": 36.7, "highest_NQR_line_MHz": 6.12}}}, "structure": {"cell": {"a": 4.443, "c": 4.551}, "sites": [["Sc", "1a", 0, 0, 0], ["Zr", "2e", 0, 0.5, 0.5], ["In", "1c", 0.5, 0.5, 0]], "relaxed_in": "r²SCAN", "starting_structure": "a calculated one from the Alexandria database"}, "ground_state": {"method": "r²SCAN", "program": "dft", "energy_above_hull_meV_per_atom": 40, "magnetic_order": "antiferromagnetic"}, "notes_on_the_results": {"notes": ["By Löwdin's projections, In's p orbital along the axis of Vzz holds 0.93 electrons, and the two across it 0.93 each on average. These counts move charge from anions to cations, so they compare only between sites with like neighbours, and to about 0.03 electron. In our tests an imbalance of under 0.2 electron followed the gradient poorly.", "At Sc and Zr, a coarser mesh of k-points may change the gradient by up to a quarter, or by 0.04 × 10²¹ V/m² where it is small.", "Where the asymmetry is near 1, Vzz's sign and axis say little.", "The remaining notes are on the crystal's structure and ground state.", "Another structure of this formula, one from Alexandria in space group I4/mmm, lies 5 meV per atom below the crystal.", "DFT often gives a metal weak moments that the real one lacks, so this one's may not be real."]}, "run_times": {"this_property": ["r²SCAN single point with electric field gradients, 2 runs (8 atoms, spin-polarised): 20 s (980 k-points) and 40 s (2,250 k-points) on 16 vCPUs (AMD EPYC).", "r²SCAN single point (8 atoms, 1,210 k-points, spin-polarised): 37 s on 16 vCPUs (AMD EPYC).", "Together these used 26 vCPU-minutes."]}}